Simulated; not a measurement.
{"formula": "AgGa(SeO4)2", "space_group": "P-3", "property": "spin–orbit splittings at the band edges", "method": {"name": "r²SCAN with spin–orbit coupling", "program": "dft", "known_error": "In our tests on 11 semiconductors with no atom heavier than tellurium, r²SCAN's split-off energies were typically 5% under the measured ones (in Carrier and Wei, arXiv:cond-mat/0403409), while its gaps are usually too narrow, and its spin splittings have had only one test against measurement (Sakano et al., arXiv:1205.3005)."}, "notes": ["The bands, and so the gap, were made self-consistent with spin–orbit coupling, with no atom moved.", "The crystal has an inversion, which with time reversal keeps every level twofold, so no band's spins are split.", "The remaining notes are on the crystal's structure and ground state.", "r²SCAN puts Cu's and Ag's filled d levels too high, so such a compound's gap is typically 0.8 to 1.5 eV too narrow, and can close."], "structure": {"cell": {"a": 4.906, "c": 7.365}, "sites": [["Ag", "1a", 0, 0, 0], ["Ga", "1b", 0, 0, 0.5], ["Se", "2d", "1/3", "2/3", 0.2649], ["O", "2d", "1/3", "2/3", 0.0456], ["O", "6g", 0.0314, 0.3322, 0.3386]], "relaxed_in": "r²SCAN", "starting_structure": "a calculated one from the Alexandria database"}, "values": {"r²SCAN_gap_without_the_coupling_eV": 2.74, "r²SCAN_gap_with_the_coupling_eV": 2.58, "valence_top_at": "Γ", "conduction_bottom_at": "Γ", "valence_spin_splitting_meV": 0, "valence_spin_splitting_coefficient_α_eV_Å": 0, "conduction_spin_splitting_meV": 0, "conduction_spin_splitting_coefficient_α_eV_Å": 0}, "ground_state": {"method": "r²SCAN", "program": "dft", "energy_above_hull_meV_per_atom": 20, "magnetic_order": "none"}, "notes_on_the_results": {"notes": ["Without the coupling, neither edge is a threefold level that lies clear of the other bands, so no split-off energy is given.", "The remaining notes are on the crystal's structure and ground state.", "The crystal lies 20 meV per atom above another structure of this formula, one built by analogy with a form of AgGaS₂O₈, in space group C2/m."]}, "run_times": {"this_property": ["r²SCAN+SOC single point with band energies (12 atoms, 75 k-points, with a search for the band edges over many further k-points): 7 s on 16 vCPUs (AMD EPYC)."]}}